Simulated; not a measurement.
{"property": "migration barrier of a dopant or an impurity", "host": "SnO", "host_structure": "tetragonal", "guest": "Mn", "defect": "interstitial Mn", "charge": 0, "unpaired_electrons": 1, "choice_of_charge": "A rough first look in r²SCAN tried the charges +3, +2, +1 and 0, and set aside +3, for which it had no lowest form that held its carriers. This one was taken as the lowest of the rest over part of the gap. It needn't be the stable one at a given Fermi level.", "definition": "The highest point of the lowest path that was found on which the guest can travel without end in at least one direction, counted from the defect's lowest form (a form is a relaxed local minimum), at a fixed charge and spin. As for diffusion in equilibrium, the path needn't pass through that form, though a guest that starts there has to get out of it first. The guest may take a host atom's site while that atom stays beside it (within 3.3 Å for the lowest form, unless the path has a lower one, and about 4.7 Å on the way, or 0.3 Å more in the larger cell). It leaves out the energy to form the defect, and any trapping at others.", "method": "Plane-wave PAW DFT in our DFT code, on the host's r²SCAN lattice, with the supercell fixed and all atoms free. Forms were relaxed from many starts and joined by climbing-image elastic bands, in r²SCAN at 420 eV, in 64 sites with one mean-value k-point. The search then went on from its low forms and hops in 216 sites with one mean-value k-point. In all it took 390 relaxations and 314 bands in r²SCAN. r²SCAN's barrier is from single points on the deciding structures, at 520 eV with 2×2×2 k-points. HSE06's adds to each of those the change from r²SCAN to HSE06 in the 64-site cell, where both relaxed the forms and the bands. HSE06 had no search of its own. The number of unpaired electrons was held, and a path on which it changes could be lower. There is no zero-point, thermal, spin–orbit or added dispersion term.", "known_errors": "Against measured barriers of interstitials, r²SCAN missed 13 in covalent semiconductors, mostly silicon, by 0.11 eV on average (at worst 0.75 too low); 5 of H, Li and He in TiO₂, SnO₂ and In₂O₃ by 0.42 eV on average (at worst 1.15 too low); and 10 loosely measured ones, most in nitrides, by 0.43 eV on average (at worst 1.15 too low). HSE06 did about as well. None was of a halogen or in HfO₂, ZrO₂ or Al₂O₃, and a measured barrier can include trapping or be along a harder direction. The search can miss a lower form or path. A second one, with other random starts and twice the effort, moved 3 of 97 barriers by over 0.1 eV. VASP, on the same structures, came within 0.02 eV of 18 r²SCAN barriers of closed-shell defects in hosts with a gap, on average, and 0.11 at worst.", "doubts": ["Some of these results are doubtful; see the notes after them."], "migration_barrier_eV": {"r2SCAN": null, "HSE06": null}, "why_null": {"r2SCAN": "In r²SCAN, at the saddle, holes have spread into the host's valence band, so the defect doesn't hold this charge there.", "HSE06": "In r²SCAN, at the saddle, holes have spread into the host's valence band, so the defect doesn't hold this charge there."}, "path": {"about": "Structures and energies here are r²SCAN's as relaxed, before the final single points, and energies count from form A. A letter stands for all of a form's copies by symmetry, and a hop may be taken either way. Up to five of the lowest forms are listed, with those on the path. Other atoms than those named may lie well off their sites. A hop's end can differ from its form's energy, since with few k-points the copies do, and since nearly alike structures count as one form.", "forms": {"A": {"r2SCAN_energy_eV": 0.0, "is": "Mn between the sites. Nearest to the guest are 4 O at 1.90 Å."}, "B": {"r2SCAN_energy_eV": 1.4, "is": "Mn between the sites. Nearest to the guest are 2 O at 2.00 to 2.01 Å."}, "C": {"r2SCAN_energy_eV": 1.51, "is": "Mn between the sites. Nearest to the guest are 3 O at 1.97 to 2.20 Å."}, "D": {"r2SCAN_energy_eV": 1.63, "is": "Mn between the sites. Nearest to the guest are 2 O at 1.87 Å."}, "E": {"r2SCAN_energy_eV": 1.63, "is": "Mn between the sites. Nearest to the guest are 1 O at 1.91 Å and 1 O at 2.25 Å."}, "F": {"r2SCAN_energy_eV": 1.71, "is": "Mn between the sites. Nearest to the guest are 1 O at 1.88 Å."}}, "hops": [{"hop": 1, "between": ["D", "A"], "largest_moves": "Mn by 1.2 Å", "r2SCAN_energies_along_it_eV": [1.63, 1.64, 1.76, 1.63, 1.63, 0.66, 0.1, 0.0]}, {"hop": 2, "between": ["B", "D"], "largest_moves": "O by 0.8 Å, O by 0.7 Å and Mn by 0.6 Å", "r2SCAN_energies_along_it_eV": [1.4, 1.49, 1.72, 1.64, 1.63]}, {"hop": 3, "between": ["F", "B"], "largest_moves": "Mn by 1.6 Å", "r2SCAN_energies_along_it_eV": [1.71, 1.78, 1.83, 1.7, 1.47, 1.41, 1.69], "is_the_highest": true, "its_moments_or_occupations_change_on_the_way": true}], "a_sequence_of_hops_that_repeats": [1, 2, 3, 3, 2, 1], "at_the_highest_saddle": "Nearest to the guest are 1 O at 1.90 Å."}, "other_spins_with_energies_over_this_lowest_form": [{"unpaired_electrons": 3, "lowest_form_eV": {"r2SCAN_in_the_smaller_cell": 0.27}, "top_of_its_path_eV": {"r2SCAN_in_the_smaller_cell": 1.02}}, {"unpaired_electrons": 5, "lowest_form_eV": {"r2SCAN_in_the_smaller_cell": 0.21}, "top_of_its_path_eV": {"r2SCAN_in_the_smaller_cell": 1.0}}], "r2SCAN_as_relaxed_by_sites_in_the_supercell_eV": {"64": 1.88, "216": 1.83, "64, for the larger cell's form and saddle": 2.04}, "structures": {"about": "The cells are the host's r²SCAN ones. The atoms are those within 4.5 Å of the guest, in Å from it, as r²SCAN relaxed them. The saddle needn't lie beside the lowest form.", "space_group": "P4/nmm (129)", "conventional_cell_ang": [[3.808, 0.0, 0.0], [0.0, 3.808, 0.0], [0.0, 0.0, 4.94]], "supercell_ang": [[-11.423, 11.423, 0.0], [-11.423, -11.423, 0.0], [11.423, 0.0, 14.819]], "lowest_form": ["Mn 0.00 0.00 0.00", "O 0.00 -1.88 -0.26", "O -1.88 0.00 -0.26", "O 1.88 0.00 -0.26", "O 0.00 1.88 -0.25", "Sn 0.00 0.00 2.50", "Sn 2.01 -2.01 -1.27", "Sn -2.01 2.01 -1.27", "Sn 2.01 2.01 -1.27", "Sn -2.01 -2.01 -1.27", "Sn 0.00 0.00 -3.74", "Sn 3.71 0.00 1.15", "Sn -3.71 0.00 1.15", "Sn 0.00 -3.71 1.14", "Sn 0.00 3.71 1.15", "O 3.79 -1.90 0.02", "O -3.79 1.90 0.02", "O -3.79 -1.90 0.02", "O 3.79 1.91 0.02", "O -1.90 -3.79 0.02", "O 1.90 3.79 0.02", "O 1.90 -3.79 0.02", "O -1.91 3.79 0.02"], "highest_saddle": ["Mn 0.00 0.00 0.00", "O -0.55 0.38 1.78", "Sn -0.99 -2.33 0.13", "Sn 1.14 0.13 -2.34", "Sn -0.67 2.49 0.67", "O 1.42 -1.67 2.03", "O 1.20 2.40 1.78", "Sn 1.25 0.23 3.00", "Sn -2.46 0.16 -2.14", "Sn 3.00 -1.64 0.62", "O -2.51 -1.78 1.63", "O 3.03 0.38 1.75", "O -0.70 0.14 -3.51", "Sn -2.47 0.17 2.81", "O -2.53 2.20 1.78", "Sn 3.05 2.22 0.60", "O 1.17 -1.80 -3.34", "O 1.15 2.09 -3.27", "O -0.59 -3.71 1.70", "Sn 1.22 -3.69 -2.13", "O 3.01 0.16 -3.27", "O -2.56 -1.80 -3.22"]}, "notes_on_the_results": {"doubts": ["The search reached its limit of time before it had tried every likely hop, so a lower path is likelier than usual.", "At the lowest form or the saddle a carrier is only weakly bound, and spreads over much of the supercell.", "The lowest form's or the saddle's largest moves, in the smaller cell and then in HSE06, add up to over 0.8 Å, so HSE06's value is less sure.", "If the spin changes on the way, to 3 unpaired electrons, the barrier in r²SCAN in the smaller cell could be as low as 1.02 eV. The crossing between the spins wasn't calculated.", "If the spin changes on the way, to 5 unpaired electrons, the barrier in r²SCAN in the smaller cell could be as low as 1.00 eV. The crossing between the spins wasn't calculated."]}, "warnings_in_any_run_including_those_set_aside": {"cutoff_below_recommended": "The cutoff of 420 eV is below the recommended 500 eV.", "changed_orbitals": "An atom's p, d or f electrons moved to other orbitals or atoms between two SCF runs.", "changed_spin": "The magnetic moment of an atom or the cell changed by 0.4 Bohr magnetons between two SCF runs.", "neb_electronic_states": "The barrier may be based on energies from two different electronic states.", "neb_end_point": "The last end point is at least 0.172 eV higher than another geometry on the same side of the energy maximum, so the barrier from this end point is underestimated.", "barrier_in_doubt": "The path is highest at an end point, so it has no barrier, to the accuracy of force_tolerance.", "band_order_not_read": "Two electronic states cross at the path's highest point.", "gap_may_close": "The band gap may be spurious or overestimated because this calculation uses exact exchange with too few k-points."}, "run_times": ["a first look at one charge, with several r²SCAN relaxations side by side, in our DFT code (65 atoms): 714 s on 16 vCPUs (AMD EPYC).", "a stretch of the search, which is many r²SCAN relaxations and elastic bands, in our DFT code, 18 runs (65 atoms): 1,963 to 8,736 s each on 16 vCPUs (AMD EPYC, Intel Xeon).", "r²SCAN single point, in our DFT code, 9 runs (65 atoms): 21 to 45 s each on 16 vCPUs (AMD EPYC).", "a stretch of the search, which is many r²SCAN relaxations and elastic bands, in our DFT code, 11 runs (217 atoms): 1,330 to 7,917 s each on 32 vCPUs (AMD EPYC).", "r²SCAN single point, at the higher cutoff and on the finer mesh, in our DFT code, 4 runs (217 atoms): 560 to 824 s each on 16 vCPUs (AMD EPYC).", "r²SCAN single point, at the higher cutoff and on the finer mesh, in our DFT code, 2 runs (217 atoms): 474 to 839 s each on 32 vCPUs (AMD EPYC, Intel Xeon).", "relaxations in r²SCAN and then in HSE06, in our DFT code, 2 runs (65 atoms): 163 to 200 s each on 16 vCPUs (AMD EPYC).", "elastic bands in r²SCAN and then in HSE06, with their ends' relaxations, in our DFT code, 2 runs (65 atoms): 1,334 to 6,176 s each on 16 vCPUs (AMD EPYC).", "HSE06 single point, in our DFT code, 2 runs (65 atoms): 89 to 204 s each on 16 vCPUs (AMD EPYC)."]}